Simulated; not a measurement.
{"material": "amorphous SiO₂/largely crystalline HfO₂ with an oxide layer of 75% P and 25% Pa", "family": "dipole layers between amorphous silica and largely crystalline hafnia", "design": {"dopant": "P", "codopant": "Pa", "share": 25}, "added_cations_1e14_per_cm2": {"P": 5.44, "Pa": 1.81}, "method": "Learned potentials made this structure. NEP89 quenched the two films, and PET-MAD relaxed them, and then, with every mass set to 25 u, melted the middle of the stack at 5000 K, held it at 3200 K for 4.5 ps, cooled it to 1400 K in 9 ps and then to 100 K, and relaxed it. r²SCAN at 500 eV (PAW, Γ point, dipole correction) then relaxed it for up to 12 steps, towards 0.12 eV/Å. Atoms tagged 0 stayed where the potentials put them, and those tagged 2 moved as one body. The undoped stacks' and crystalline oxides' values were calculated beforehand in the DFT code, with the same PAW files. A threshold shift is the vacuum step of a blank, which is the same stack with a layer of HfO₂, less this stack's. In trials with P alone, no chain of bonds joined the silica to the hafnia in 3 of 16 cells. The shift of such a cell is that of two separate faces with the oxide between them, and not of a bonded gate stack.", "check_against_measurements": "This method missed its check: for six elements, differences between mean shifts were 0.32 V off, where 0.25 was allowed and predicting no change gives 0.44. That supports a large change's direction, and not its size. The other quantities are unchecked. No measured shift was compared for P. No measured shift was compared for Pa.", "limits": "There is no silicon channel, gate metal or fixed charge, and the layer was put at the interface by hand. The potentials have no explicit long-range electrostatics. PET-MAD's energies favour large dipoles more than r²SCAN's do, so it probably exaggerates differences between layers. The slab's free faces can set its gap. The melt's height is fixed by an assumed volume for each oxide, which the added thickness mostly repeats.", "note": "This is one small glass. Its step scatters from glass to glass by 0.6 to 1.2 V, depending on the layer, so only the mean of many is a prediction. A state's shares are as the DFT code divides it among the atoms, and another division would give other shares.", "zero_of_the_shifts": "The blank only adds HfO₂ to HfO₂, which should shift nothing, yet its vacuum step lies 0.26 ± 0.05 V from that of the stack with no layer, for an unknown cause. So the zero of these shifts is unsure by about that much, and those from the blank were mostly more negative than the measured ones.", "threshold_shift_of_all_cells_V": {"mean": -0.594, "standard_error": 0.094, "cells": 126, "mean_from_the_stack_with_no_layer": -0.326}, "r2SCAN": {"vacuum_step_hafnia_less_silica_eV": -1.258, "slab_gap_eV": 2.865, "highest_filled_state_shares": {"O": 0.94, "Si": 0.03, "Hf": 0.02, "P": 0.0, "Pa": 0.0}, "lowest_empty_state_shares": {"O": 0.09, "Si": 0.0, "Hf": 0.0, "P": 0.0, "Pa": 0.9}, "threshold_shift_V": -0.432, "largest_force_left_eV_per_angstrom": 0.189, "dopants": {"P": {"effective_coordination_number": 3.97, "oxygen_bond_angstrom": 1.535, "share_of_its_oxygens_on_Si": 0.17, "share_of_its_oxygens_on_Hf": 0.58}, "Pa": {"effective_coordination_number": 5.45, "oxygen_bond_angstrom": 2.185, "share_of_its_oxygens_on_Si": 0.08, "share_of_its_oxygens_on_Hf": 0.42}}, "Si_O_Si_bridges": 44, "oxygens_on_one_Si": 8, "O_O_bonds": 0}, "structure_from_the_learned_potentials": {"cell_angstrom": [10.5, 10.5, 30.0], "elements": "O O O O O O O O O Si O O Si Si O Si Si Si O O O O O O O Si O O O O O Si O O O O O O O O O O Si Si Si O Si O O O Si O O O Si Si O O Si Si Si O Si O Si Si O O Si O Si Si O Hf O O O O O O O Hf Hf O O O Hf Hf O Hf O O O Hf Hf O Hf O O O Hf O O O O O O Hf O O O O Hf O O Hf O Hf Hf O O O O Hf O Hf O O O O O Hf O Hf Hf O Hf Hf O Hf O Hf O O P O O O O O O P O P O O O O O P P Pa Pa O O O O O P O O O", "tags": "1001000100101011101011011101100011011110001100100000001011101111101100002221211212211121211222111111121212112122211111221221121112222212212221221111111111111111111111111111", "positions_angstrom": [[4.842, 4.43, 10.799], [7.977, 2.748, 6.757], [0.426, 9.484, 7.34], [0.915, 2.079, 12.301], [2.584, 2.646, 5.63], [4.185, 0.449, 6.091], [9.515, 9.741, 5.153], [1.493, 5.909, 9.638], [2.039, 4.202, 7.656], [7.746, 1.691, 7.953], [0.14, 9.965, 12.207], [6.371, 1.012, 7.496], [3.265, 1.891, 8.905], [0.568, 9.525, 5.713], [4.938, 3.789, 15.544], [5.074, 4.406, 9.18], [1.5, 6.44, 11.16], [9.56, 9.828, 8.127], [6.468, 10.213, 10.16], [1.297, 8.131, 5.216], [8.395, 6.034, 10.14], [4.199, 0.711, 9.449], [8.597, 4.931, 5.516], [8.63, 8.263, 11.554], [7.504, 2.082, 9.522], [3.773, 4.434, 12.046], [0.085, 3.268, 6.128], [8.165, 6.168, 12.918], [6.425, 5.904, 14.921], [8.351, 9.051, 7.372], [9.152, 0.88, 7.957], [5.559, 10.349, 6.749], [4.422, 5.175, 13.33], [10.491, 6.351, 11.719], [2.138, 6.81, 7.392], [2.316, 2.353, 10.113], [9.831, 9.43, 9.641], [6.374, 1.802, 11.887], [2.462, 5.364, 11.869], [9.245, 4.48, 8.1], [2.243, 1.184, 7.782], [7.773, 6.522, 7.467], [8.915, 6.672, 11.557], [3.065, 9.151, 11.634], [9.147, 3.828, 6.592], [1.614, 5.299, 5.333], [5.535, 4.679, 14.358], [8.038, 7.598, 5.13], [1.598, 0.23, 5.38], [6.657, 4.666, 8.727], [1.607, 3.85, 6.138], [4.051, 5.562, 8.65], [10.165, 6.702, 6.496], [6.602, 9.758, 5.609], [7.206, 1.03, 10.721], [1.216, 6.734, 6.057], [3.418, 2.871, 12.378], [3.603, 0.629, 17.652], [5.022, 9.851, 9.507], [2.69, 1.112, 6.213], [7.894, 6.499, 14.486], [1.979, 7.994, 11.289], [9.488, 9.582, 11.21], [4.237, 8.878, 10.524], [2.34, 1.84, 11.669], [8.066, 5.465, 8.648], [4.408, 3.033, 8.552], [8.569, 0.467, 11.403], [8.619, 6.443, 6.094], [5.19, 9.317, 7.981], [2.451, 5.576, 8.404], [8.099, 9.102, 5.76], [5.537, 3.924, 23.052], [4.068, 7.425, 24.44], [2.772, 2.178, 24.815], [5.124, 5.73, 17.692], [5.214, 9.174, 24.865], [7.235, 5.728, 21.245], [1.519, 2.23, 21.2], [8.067, 3.926, 22.862], [3.635, 8.745, 13.111], [6.654, 5.674, 23.343], [1.403, 2.177, 23.34], [3.996, 9.165, 20.5], [8.725, 7.262, 17.332], [6.659, 7.678, 19.01], [1.405, 9.176, 23.337], [0.592, 5.611, 19.44], [10.466, 2.174, 24.866], [9.393, 9.1, 16.102], [4.364, 5.556, 20.148], [2.773, 9.179, 24.812], [2.771, 5.68, 24.814], [4.068, 0.424, 24.442], [7.687, 0.443, 20.735], [0.173, 2.279, 14.923], [0.359, 2.271, 19.452], [1.374, 0.34, 19.383], [1.804, 5.646, 21.185], [3.936, 0.034, 14.898], [2.355, 9.557, 17.172], [2.818, 7.426, 22.855], [1.576, 9.027, 21.256], [5.212, 5.674, 24.865], [2.404, 2.67, 16.043], [8.022, 5.677, 24.819], [6.817, 2.236, 21.279], [2.954, 0.338, 20.751], [0.287, 3.927, 23.053], [9.06, 1.815, 20.122], [0.288, 7.427, 23.052], [10.466, 9.176, 24.865], [9.318, 7.426, 24.445], [9.781, 7.065, 20.062], [1.682, 3.867, 19.231], [3.076, 3.674, 20.659], [6.66, 0.344, 19.029], [7.849, 7.593, 20.622], [4.066, 3.924, 24.443], [8.068, 0.426, 22.861], [0.07, 5.535, 17.431], [8.024, 2.178, 24.82], [8.069, 7.425, 22.861], [10.009, 1.114, 13.317], [9.055, 9.473, 20.301], [6.655, 2.176, 23.345], [9.562, 10.228, 14.615], [6.773, 9.17, 21.31], [3.981, 8.388, 17.695], [2.817, 0.426, 22.856], [5.54, 0.426, 23.053], [9.32, 0.424, 24.444], [0.289, 0.426, 23.049], [1.403, 5.678, 23.339], [3.13, 7.426, 20.73], [5.214, 2.175, 24.87], [6.656, 9.176, 23.342], [0.309, 8.891, 19.652], [5.542, 7.425, 23.052], [9.318, 3.925, 24.447], [8.023, 9.178, 24.818], [7.875, 3.861, 20.687], [2.815, 3.926, 22.858], [10.465, 5.676, 24.868], [9.728, 6.407, 16.514], [2.754, 0.242, 11.712], [5.976, 1.519, 14.348], [9.712, 4.217, 19.958], [0.039, 7.401, 15.677], [0.416, 9.068, 17.665], [8.917, 5.571, 15.453], [7.038, 0.457, 17.55], [4.029, 1.957, 20.754], [5.115, 4.82, 18.906], [6.618, 1.852, 17.08], [0.304, 2.302, 17.44], [4.924, 8.177, 15.101], [1.816, 7.375, 19.23], [1.314, 0.447, 16.117], [3.759, 9.043, 14.628], [6.789, 2.257, 13.346], [4.484, 1.852, 16.259], [5.831, 7.767, 17.108], [4.218, 3.602, 18.724], [7.897, 8.013, 15.026], [8.498, 0.061, 17.327], [6.543, 4.355, 19.223], [6.513, 3.776, 13.397], [1.034, 1.957, 16.123], [6.181, 9.949, 16.748], [8.292, 2.152, 13.435], [2.49, 8.612, 15.378]]}, "structure_after_r2SCAN": {"cell_angstrom": [10.5, 10.5, 30.0], "elements": "O O O O O O O O O Si O O Si Si O Si Si Si O O O O O O O Si O O O O O Si O O O O O O O O O O Si Si Si O Si O O O Si O O O Si Si O O Si Si Si O Si O Si Si O O Si O Si Si O Hf O O O O O O O Hf Hf O O O Hf Hf O Hf O O O Hf Hf O Hf O O O Hf O O O O O O Hf O O O O Hf O O Hf O Hf Hf O O O O Hf O Hf O O O O O Hf O Hf Hf O Hf Hf O Hf O Hf O O P O O O O O O P O P O O O O O P P Pa Pa O O O O O P O O O", "tags": "1001000100101011101011011101100011011110001100100000001011101111101100002221211212211121211222111111121212112122211111221221121112222212212221221111111111111111111111111111", "positions_angstrom": [[4.886, 4.362, 10.801], [7.977, 2.748, 6.757], [0.426, 9.484, 7.34], [0.942, 1.905, 12.363], [2.584, 2.646, 5.63], [4.185, 0.449, 6.091], [9.515, 9.741, 5.153], [1.606, 5.883, 9.719], [2.039, 4.202, 7.656], [7.746, 1.691, 7.953], [0.269, 9.805, 12.044], [6.371, 1.012, 7.496], [3.268, 1.853, 8.928], [0.568, 9.525, 5.713], [5.101, 3.433, 15.632], [5.07, 4.395, 9.176], [1.636, 6.336, 11.268], [9.56, 9.828, 8.127], [6.525, 10.128, 10.113], [1.297, 8.131, 5.216], [8.463, 5.978, 10.141], [4.235, 0.692, 9.465], [8.597, 4.931, 5.516], [8.699, 8.123, 11.624], [7.514, 2.03, 9.548], [3.881, 4.283, 12.094], [0.085, 3.268, 6.128], [8.308, 5.889, 12.9], [6.685, 5.494, 15.001], [8.351, 9.051, 7.372], [9.152, 0.88, 7.957], [5.559, 10.349, 6.749], [4.662, 4.864, 13.392], [10.598, 6.253, 11.748], [2.138, 6.81, 7.392], [2.297, 2.239, 10.145], [9.788, 9.265, 9.588], [6.462, 1.567, 11.951], [2.59, 5.252, 11.985], [9.245, 4.48, 8.1], [2.243, 1.184, 7.782], [7.773, 6.522, 7.467], [9.018, 6.536, 11.574], [3.218, 9.063, 11.702], [9.147, 3.828, 6.592], [1.614, 5.299, 5.333], [5.726, 4.301, 14.443], [8.038, 7.598, 5.13], [1.598, 0.23, 5.38], [6.657, 4.666, 8.727], [1.607, 3.85, 6.138], [4.051, 5.562, 8.65], [10.165, 6.702, 6.496], [6.602, 9.758, 5.609], [7.28, 0.914, 10.706], [1.216, 6.734, 6.057], [3.478, 2.729, 12.367], [3.902, 0.201, 17.82], [5.049, 9.824, 9.505], [2.69, 1.112, 6.213], [8.154, 6.075, 14.503], [2.154, 7.86, 11.496], [9.53, 9.428, 11.16], [4.288, 8.816, 10.498], [2.365, 1.716, 11.697], [8.066, 5.465, 8.648], [4.379, 3.022, 8.565], [8.651, 0.334, 11.353], [8.619, 6.443, 6.094], [5.19, 9.317, 7.981], [2.451, 5.576, 8.404], [8.099, 9.102, 5.76], [5.963, 3.27, 22.989], [4.493, 6.77, 24.376], [3.197, 1.523, 24.751], [5.572, 5.201, 17.695], [5.64, 8.52, 24.802], [7.644, 5.079, 21.165], [1.944, 1.59, 21.162], [8.492, 3.271, 22.799], [4.009, 8.751, 13.111], [7.079, 5.02, 23.28], [1.829, 1.523, 23.276], [4.387, 8.556, 20.426], [9.184, 6.771, 17.302], [7.082, 7.104, 18.901], [1.83, 8.522, 23.274], [0.996, 4.97, 19.324], [10.891, 1.52, 24.803], [9.909, 8.602, 16.015], [4.774, 4.779, 20.068], [3.198, 8.524, 24.749], [3.196, 5.026, 24.75], [4.493, -0.23, 24.379], [8.102, -0.21, 20.674], [0.363, 1.793, 14.982], [0.744, 1.657, 19.461], [1.714, -0.291, 19.364], [2.218, 4.998, 21.118], [4.104, -0.541, 15.373], [2.824, 9.092, 17.045], [3.243, 6.772, 22.792], [1.98, 8.35, 21.174], [5.638, 5.019, 24.801], [2.636, 2.079, 16.058], [8.447, 5.023, 24.755], [7.213, 1.588, 21.224], [3.361, -0.258, 20.649], [0.713, 3.272, 22.99], [9.476, 1.199, 20.182], [0.714, 6.772, 22.988], [10.891, 8.522, 24.802], [9.744, 6.771, 24.382], [10.201, 6.413, 19.986], [2.121, 3.228, 19.169], [3.466, 3.074, 20.64], [7.134, -0.156, 18.945], [8.263, 6.947, 20.512], [4.492, 3.269, 24.38], [8.493, -0.229, 22.797], [0.41, 4.944, 17.319], [8.449, 1.523, 24.756], [8.494, 6.77, 22.797], [10.122, 0.766, 13.348], [9.445, 8.826, 20.144], [7.08, 1.522, 23.281], [9.969, 9.678, 14.47], [7.199, 8.515, 21.242], [4.366, 7.836, 17.57], [3.243, -0.228, 22.793], [5.965, -0.228, 22.989], [9.746, -0.23, 24.38], [0.714, -0.229, 22.985], [1.828, 5.023, 23.276], [3.471, 6.844, 20.682], [5.64, 1.52, 24.806], [7.081, 8.521, 23.279], [0.72, 8.246, 19.533], [5.967, 6.77, 22.988], [9.743, 3.271, 24.383], [8.448, 8.524, 24.754], [8.291, 3.198, 20.633], [3.24, 3.272, 22.795], [10.89, 5.022, 24.804], [10.087, 5.873, 16.433], [2.842, 0.136, 11.78], [5.798, 1.158, 14.333], [10.14, 3.575, 19.912], [0.394, 6.812, 15.535], [0.92, 8.432, 17.566], [9.18, 5.084, 15.397], [7.426, -0.084, 17.447], [4.431, 1.37, 20.645], [5.556, 4.168, 18.802], [6.958, 1.291, 16.954], [0.555, 1.759, 17.473], [5.279, 7.734, 14.964], [2.217, 6.706, 19.158], [1.468, -0.112, 16.13], [4.066, 8.583, 14.644], [6.814, 1.82, 13.464], [4.738, 1.515, 16.464], [6.228, 7.229, 17.019], [4.693, 2.952, 18.441], [8.207, 7.563, 15.111], [8.875, -0.475, 17.16], [6.965, 3.67, 19.137], [6.76, 3.365, 13.578], [1.244, 1.406, 16.145], [6.525, 9.38, 16.757], [8.246, 1.448, 13.728], [2.786, 8.006, 15.25]]}, "run_times": ["melt and quench of 2 cells with the learned potential PET-MAD, 64 runs (172 atoms): 2,131 to 17,304 s each on 4 vCPUs (AMD EPYC, Intel Xeon).", "r²SCAN relaxation, 128 runs (172 atoms): 285 to 2,963 s each on 16 vCPUs (AMD EPYC, Intel Xeon).", "HSE06 single point, 4 runs (172 atoms): 396 to 627 s each on 16 vCPUs (AMD EPYC)."]}